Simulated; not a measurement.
{"formula": "Ge4Te3Se", "space_group": "P2/c", "property": "infrared spectrum", "method": {"name": "r²SCAN+rVV10, from the harmonic vibrations at Γ and the Born charges, with the response to a field in r²SCAN", "program": "dft", "known_error": "In our tests of r²SCAN on 200 measured infrared and Raman lines of 41 crystals, half of the frequencies were within 1.6% and nine in ten within 7%, soft ones worst, but no intensity was compared with a measurement."}, "notes": ["By symmetry, the optical modes are 10Ag + 14Bg, seen in Raman spectra alone; and 9Au + 12Bu, seen in infrared spectra alone.", "Only a few kinds of bond are examined in naming a mode's motion, so it may also stretch others.", "The lines are at their harmonic, transverse frequencies, and a negative one is imaginary. Stability away from Γ wasn't calculated. Intensities are areas, averaged over directions and for a mole of the formula as it's written. A relative one has the largest as 100, and is null where symmetry forbids the line. Brackets give the direction of the field that is absorbed. Only the main shares of the kinetic energy are given.", "The values leave out spin–orbit coupling."], "caution": "Some of these results are doubtful; see the notes after them.", "values": {"infrared_active_lines": 21, "strongest_line_cm-1": null, "as_calculated_for_the_unstable_structure": {"strongest_line_cm-1": null, "its_intensity_km_per_mol": null, "total_intensity_km_per_mol": 13350, "highest_polar_longitudinal_frequency_cm-1": 187, "lines": [{"frequency_cm-1": -98, "symmetry": "Bu (⊥ b)", "relative_intensity": 100, "raman_active": false, "kinetic_energy": "Ge 60%, Te 21%, Se 19%", "motion": "stretches Ge–Se"}, {"frequency_cm-1": -55, "symmetry": "Bg", "relative_intensity": null, "raman_active": true, "kinetic_energy": "Ge 75%, Se 18%", "motion": "stretches Ge–Se"}, {"frequency_cm-1": 6, "symmetry": "Bu (⊥ b)", "relative_intensity": 58, "raman_active": false, "kinetic_energy": "Ge 70%, Te 29%"}, {"frequency_cm-1": 41, "symmetry": "Bg", "relative_intensity": null, "raman_active": true, "kinetic_energy": "Ge 55%, Te 33%"}, {"frequency_cm-1": 47, "symmetry": "Bg", "relative_intensity": null, "raman_active": true, "kinetic_energy": "Ge 81%"}, {"frequency_cm-1": 55, "symmetry": "Ag", "relative_intensity": null, "raman_active": true, "kinetic_energy": "Ge 64%, Te 30%"}, {"frequency_cm-1": 61, "symmetry": "Bg", "relative_intensity": null, "raman_active": true, "kinetic_energy": "Ge 54%, Te 40%"}, {"frequency_cm-1": 65, "symmetry": "Bg", "relative_intensity": null, "raman_active": true, "kinetic_energy": "Ge 67%, Te 25%"}, {"frequency_cm-1": 66, "symmetry": "Bu (⊥ b)", "relative_intensity": 6, "raman_active": false, "kinetic_energy": "Ge 77%, Te 17%"}, {"frequency_cm-1": 68, "symmetry": "Au (∥ b)", "relative_intensity": 8, "raman_active": false, "kinetic_energy": "Ge 93%"}, {"frequency_cm-1": 71, "symmetry": "Bg", "relative_intensity": null, "raman_active": true, "kinetic_energy": "Ge 61%, Te 24%"}, {"frequency_cm-1": 72, "symmetry": "Ag", "relative_intensity": null, "raman_active": true, "kinetic_energy": "Ge 64%, Te 31%"}, {"frequency_cm-1": 74, "symmetry": "Bu (⊥ b)", "relative_intensity": 4, "raman_active": false, "kinetic_energy": "Te 55%, Ge 44%"}, {"frequency_cm-1": 76, "symmetry": "Au (∥ b)", "relative_intensity": 6, "raman_active": false, "kinetic_energy": "Te 80%, Ge 17%"}, {"frequency_cm-1": 78, "symmetry": "Bu (⊥ b)", "relative_intensity": 0, "raman_active": false, "kinetic_energy": "Ge 52%, Te 28%, Se 20%"}, {"frequency_cm-1": 78, "symmetry": "Bu (⊥ b)", "relative_intensity": 0, "raman_active": false, "kinetic_energy": "Te 65%, Se 17%, Ge 17%"}, {"frequency_cm-1": 80, "symmetry": "Ag", "relative_intensity": null, "raman_active": true, "kinetic_energy": "Ge 54%, Te 28%, Se 17%"}, {"frequency_cm-1": 83, "symmetry": "Bg", "relative_intensity": null, "raman_active": true, "kinetic_energy": "Te 89%"}, {"frequency_cm-1": 86, "symmetry": "Au (∥ b)", "relative_intensity": 3, "raman_active": false, "kinetic_energy": "Ge 60%, Te 23%, Se 18%"}, {"frequency_cm-1": 86, "symmetry": "Ag", "relative_intensity": null, "raman_active": true, "kinetic_energy": "Te 58%, Ge 28%"}, {"frequency_cm-1": 91, "symmetry": "Bg", "relative_intensity": null, "raman_active": true, "kinetic_energy": "Te 82%"}, {"frequency_cm-1": 95, "symmetry": "Bg", "relative_intensity": null, "raman_active": true, "kinetic_energy": "Ge 63%, Te 32%"}, {"frequency_cm-1": 97, "symmetry": "Bu (⊥ b)", "relative_intensity": 0, "raman_active": false, "kinetic_energy": "Ge 67%, Te 32%"}, {"frequency_cm-1": 98, "symmetry": "Ag", "relative_intensity": null, "raman_active": true, "kinetic_energy": "Ge 59%, Te 36%"}, {"frequency_cm-1": 106, "symmetry": "Au (∥ b)", "relative_intensity": 4, "raman_active": false, "kinetic_energy": "Ge 59%, Se 24%, Te 18%"}, {"frequency_cm-1": 110, "symmetry": "Ag", "relative_intensity": null, "raman_active": true, "kinetic_energy": "Te 51%, Ge 36%"}, {"frequency_cm-1": 110, "symmetry": "Au (∥ b)", "relative_intensity": 2, "raman_active": false, "kinetic_energy": "Te 69%, Ge 28%"}, {"frequency_cm-1": 111, "symmetry": "Bg", "relative_intensity": null, "raman_active": true, "kinetic_energy": "Te 57%, Se 27%, Ge 16%"}, {"frequency_cm-1": 111, "symmetry": "Bu (⊥ b)", "relative_intensity": 2, "raman_active": false, "kinetic_energy": "Te 61%, Se 25%"}, {"frequency_cm-1": 116, "symmetry": "Bg", "relative_intensity": null, "raman_active": true, "kinetic_energy": "Te 66%, Ge 17%, Se 16%"}, {"frequency_cm-1": 118, "symmetry": "Bu (⊥ b)", "relative_intensity": 0, "raman_active": false, "kinetic_energy": "Te 66%, Se 17%, Ge 17%"}, {"frequency_cm-1": 119, "symmetry": "Ag", "relative_intensity": null, "raman_active": true, "kinetic_energy": "Ge 72%, Te 27%"}, {"frequency_cm-1": 119, "symmetry": "Au (∥ b)", "relative_intensity": 4, "raman_active": false, "kinetic_energy": "Ge 78%, Te 22%"}, {"frequency_cm-1": 122, "symmetry": "Bu (⊥ b)", "relative_intensity": 2, "raman_active": false, "kinetic_energy": "Te 56%, Ge 37%"}, {"frequency_cm-1": 125, "symmetry": "Bu (⊥ b)", "relative_intensity": 3, "raman_active": false, "kinetic_energy": "Te 44%, Ge 30%, Se 26%"}, {"frequency_cm-1": 126, "symmetry": "Bg", "relative_intensity": null, "raman_active": true, "kinetic_energy": "Te 73%, Ge 24%"}, {"frequency_cm-1": 128, "symmetry": "Bg", "relative_intensity": null, "raman_active": true, "kinetic_energy": "Te 36%, Ge 33%, Se 31%"}, {"frequency_cm-1": 144, "symmetry": "Ag", "relative_intensity": null, "raman_active": true, "kinetic_energy": "Ge 68%, Te 18%"}, {"frequency_cm-1": 144, "symmetry": "Au (∥ b)", "relative_intensity": 6, "raman_active": false, "kinetic_energy": "Ge 69%, Te 17%"}, {"frequency_cm-1": 156, "symmetry": "Bu (⊥ b)", "relative_intensity": 0, "raman_active": false, "kinetic_energy": "Ge 38%, Se 37%, Te 25%", "motion": "stretches Ge–Se"}, {"frequency_cm-1": 156, "symmetry": "Bg", "relative_intensity": null, "raman_active": true, "kinetic_energy": "Se 40%, Ge 38%, Te 21%", "motion": "stretches Ge–Se"}, {"frequency_cm-1": 166, "symmetry": "Au (∥ b)", "relative_intensity": 0, "raman_active": false, "kinetic_energy": "Ge 88%"}, {"frequency_cm-1": 170, "symmetry": "Ag", "relative_intensity": null, "raman_active": true, "kinetic_energy": "Ge 89%"}, {"frequency_cm-1": 185, "symmetry": "Au (∥ b)", "relative_intensity": 0, "raman_active": false, "kinetic_energy": "Ge 71%, Se 20%", "motion": "stretches Ge–Se"}, {"frequency_cm-1": 190, "symmetry": "Ag", "relative_intensity": null, "raman_active": true, "kinetic_energy": "Ge 64%, Se 25%", "motion": "stretches Ge–Se"}]}}, "structure": {"cell": {"a": 7.178, "b": 8.523, "c": 7.197, "beta": 109.95}, "sites": [["Ge", "4g", 0.2473, 0.1483, 0.4917], ["Ge", "4g", 0.2679, 0.3413, 0.0157], ["Te", "2e", 0, 0.3722, 0.25], ["Te", "2e", 0, 0.8774, 0.25], ["Te", "2f", 0.5, 0.6231, 0.25], ["Se", "2f", 0.5, 0.1377, 0.25]], "relaxed_in": "r²SCAN+rVV10", "starting_structure": "a calculated one from the Alexandria database"}, "ground_state": {"method": "r²SCAN+rVV10", "program": "dft", "energy_above_hull_meV_per_atom": 60, "magnetic_order": "none"}, "notes_on_the_results": {"notes": ["The mode at 98i cm⁻¹ would give the strongest line if its frequency were real. No line or strength counts as a value, since the structure is unstable.", "The Born charges, as means over directions and each element's atoms, are 6.78 for Ge, −6.89 for Te and −6.45 for Se. A line's dipole needn't follow from the mean Born charges, since their principal values run from 3.79 to 9.26 for Ge, from −9.38 to −3.30 for Te and from −8.83 to −4.01 for Se.", "An imaginary frequency means that in r²SCAN+rVV10 the crystal would distort along that vibration. Moving the atoms along the vibration at 98i cm⁻¹ would lower the space group to Pc.", "The remaining notes are on the crystal's structure and ground state.", "In r²SCAN+rVV10, a gap as narrow as this crystal's is often half the real one, or less."]}, "run_times": {"this_property": ["r²SCAN+rVV10 finite-difference Γ-point phonons with their ground state (16 atoms, 120 k-points): 9.5 min on 16 vCPUs (Intel Xeon 6975P-C).", "r²SCAN DFPT permittivity and Born charges with their ground state (16 atoms, 120 k-points, further k-points of its own for the field's response): 9.6 min on 16 vCPUs (AMD EPYC).", "Together these used 5.1 vCPU-hours."]}}